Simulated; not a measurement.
{"formula": "Y8Pd24Al", "space_group": "Pm-3m", "property": "electric field gradients and quadrupole couplings", "method": {"name": "r²SCAN", "program": "our DFT code", "known_error": "In our tests on 74 crystals, 83 quadrupole couplings of various elements lay typically 10% from the measured ones, and within 25% four times in five, though small ones can be far off."}, "notes": ["The gradients are for atoms at rest. Vzz is the tensor's principal value of largest size. A coupling is the size of eQVzz/h, for the isotope's tabulated quadrupole moment Q (Stone, IAEA, INDC(NDS)-0833, 2021). A site's number counts its element's sites in the structure's order."], "caution": "Some of these results are doubtful; see the notes after them.", "values": {"sites": {"Y": {"Vzz_1e21_V_per_m2": -0.06, "asymmetry": 0.0}, "Pd1": {"Vzz_1e21_V_per_m2": -3.02, "asymmetry": 0.0, "Vzz_axis": "along ⟨100⟩ (towards a neighbouring Al)", "isotope": "105Pd", "quadrupole_coupling_size_MHz": 48.2, "highest_NQR_line_MHz": 14.5}, "Pd2": {"Vzz_1e21_V_per_m2": -10.7, "asymmetry": 0.0, "Vzz_axis": "along ⟨100⟩", "isotope": "105Pd", "quadrupole_coupling_size_MHz": 170, "highest_NQR_line_MHz": 51.0}, "Pd3": {"Vzz_1e21_V_per_m2": -9.96, "asymmetry": 0.22, "Vzz_axis": "along ⟨100⟩", "isotope": "105Pd", "quadrupole_coupling_size_MHz": 159, "highest_NQR_line_MHz": 47.2}, "Al": {"Vzz_1e21_V_per_m2": 0.0}}}, "structure": {"cell": {"a": 8.284}, "sites": [["Y", "8g", 0.2517, 0.2517, 0.2517], ["Pd", "6e", 0.29, 0, 0], ["Pd", "6f", 0.253, 0.5, 0.5], ["Pd", "12h", 0.26, 0.5, 0], ["Al", "1a", 0, 0, 0]], "relaxed_in": "r²SCAN", "starting_structure": "a calculated one from the Materials Cloud three-dimensional crystals database, as copied in the data set Massive Atomic Diversity"}, "ground_state": {"method": "r²SCAN", "program": "our DFT code", "energy_above_hull_meV_per_atom": 0, "magnetic_order": "none"}, "notes_on_the_results": {"notes": ["At Pd1, a coarser mesh of k-points changes the gradient by 8%.", "By Löwdin's projections, Pd1's d orbitals hold 9.38 electrons, and dxy + dx²−y² − (dxz + dyz)/2 − dz² is +0.03, with z along the axis of Vzz; Pd2's d orbitals hold 9.38 electrons, and dxy + dx²−y² − (dxz + dyz)/2 − dz² is −0.01, with z along the axis of Vzz; Pd3's d orbitals hold 9.38 electrons, and dxy + dx²−y² − (dxz + dyz)/2 − dz² is 0.00, with z along the axis of Vzz. These counts move charge from anions to cations, so they compare only between sites with like neighbours, and to about 0.03 electron. A positive imbalance makes Vzz more positive, but uneven p orbitals, which aren't counted, often outweigh it.", "The gradient at Pd1, Pd2 and Pd3 is what is left of large parts that cancel. In our repeats of gradients over 0.3 × 10²¹ V/m² that passed our other checks, our DFT code's and VASP's sizes differed by over a quarter at 3 of 36 sites of Pd and 12 of 55 of Pt.", "At Y, a coarser mesh of k-points may change the gradient by up to a quarter, or by 0.04 × 10²¹ V/m² where it is small."]}, "run_times": {"this_property": ["Our DFT code, r²SCAN single point with electric field gradients, 2 runs (33 atoms): 14 s (5×5×5 k-mesh) and 20 s (256 k-points) on 16 vCPUs (AMD EPYC).", "Our DFT code, r²SCAN single point (33 atoms, 500 k-points): 46 s on 16 vCPUs (AMD EPYC).", "Together these used 21 vCPU-minutes."]}}